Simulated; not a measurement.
{"material": "amorphous Nb₃₇La₃₆Hf₂₇ oxide", "nominal_atomic_percent": {"Hf": 8.99, "La": 11.98, "Nb": 12.31, "O": 66.72}, "how_its_cells_were_made": "The learned potential PET-MAD-S 1.6 cooled 6 melts of about 99 atoms (starting temperature 4200 to 4500 K) at 92 to 99 K/ps, with its pressure corrected to DFT's, to 45% of their starting temperature, and then to 300 K in a few ps. VASP, in r²SCAN+rVV10 without spin, then relaxed each glass's atoms and volume at 0 K. Springs kept the hot anions from pairing. So fast a quench leaves more disorder than a real glass has, and the composition may really crystallise or unmix.", "cell": "Number 3 of 6. One cell's values scatter about the glass's.", "atoms_in_the_cell": {"Hf": 9, "La": 12, "Nb": 12, "O": 66}, "structure": {"method": "A learned potential's quench, last relaxed in r²SCAN+rVV10 by our DFT code.", "cubic_cell_side_angstrom": 11.191, "positions_angstrom": {"Hf": [[0.81, 5.06, 5.02], [2.88, 0.44, 10.66], [9.84, 10.2, 0.01], [6.53, 10.46, 0.28], [3.3, 10.01, 7.14], [7.83, 0.76, 9.01], [4.02, 8.22, 1.19], [1.85, 8.12, 10.24], [0.37, 8.63, 5.63]], "La": [[6.28, 3.8, 8.0], [10.64, 5.05, 10.25], [4.95, 0.98, 3.06], [6.33, 5.42, 2.53], [2.64, 5.18, 1.75], [8.61, 10.7, 3.6], [0.22, 11.06, 8.19], [2.28, 2.82, 8.33], [8.51, 8.52, 8.45], [1.17, 9.87, 2.17], [5.81, 7.28, 6.46], [0.41, 2.19, 1.23]], "Nb": [[0.14, 1.83, 4.82], [6.23, 10.82, 6.25], [5.29, 2.7, 0.04], [8.95, 7.31, 0.77], [9.71, 3.4, 7.43], [3.89, 8.84, 4.24], [2.49, 6.65, 7.53], [5.59, 6.51, 10.36], [3.86, 4.14, 5.38], [8.23, 2.49, 0.81], [9.06, 7.0, 4.24], [8.26, 3.24, 4.38]], "O": [[9.92, 8.82, 4.42], [10.5, 8.91, 7.29], [0.77, 3.24, 3.7], [5.25, 9.53, 7.41], [4.23, 7.36, 3.15], [4.29, 3.17, 6.99], [4.84, 0.55, 0.09], [3.82, 9.86, 2.57], [5.73, 8.85, 4.78], [6.63, 3.1, 3.66], [1.52, 6.29, 9.14], [3.88, 7.33, 10.19], [1.43, 10.15, 6.35], [7.09, 3.95, 0.79], [2.16, 4.62, 6.56], [1.85, 8.77, 4.1], [9.05, 2.49, 2.48], [8.72, 4.49, 8.52], [0.11, 3.81, 8.32], [6.64, 0.5, 4.61], [9.68, 7.21, 10.16], [8.18, 9.12, 11.18], [5.65, 8.67, 0.26], [6.92, 10.46, 2.23], [0.51, 0.31, 3.93], [6.79, 10.39, 9.39], [3.83, 2.7, 4.3], [6.46, 1.64, 1.3], [10.43, 0.09, 1.55], [9.42, 1.63, 7.91], [7.16, 6.53, 0.33], [2.86, 0.17, 8.51], [9.74, 2.92, 10.98], [5.33, 4.63, 10.09], [1.2, 4.2, 0.39], [8.22, 7.02, 5.87], [6.56, 6.87, 8.76], [7.99, 7.43, 2.78], [6.51, 1.11, 7.41], [8.46, 5.05, 3.89], [2.95, 9.63, 11.14], [4.15, 5.89, 7.63], [0.98, 6.78, 6.27], [6.83, 2.37, 9.86], [1.11, 1.35, 10.06], [3.45, 7.95, 6.06], [9.75, 5.74, 1.2], [2.41, 8.5, 8.3], [0.86, 1.73, 6.54], [2.04, 7.44, 0.99], [10.24, 8.64, 1.41], [2.21, 0.75, 1.35], [5.37, 5.2, 5.09], [7.81, 9.95, 6.43], [7.9, 3.42, 6.23], [9.42, 1.57, 4.85], [0.44, 9.57, 10.36], [10.87, 6.39, 4.1], [4.11, 10.73, 5.36], [4.45, 3.45, 1.51], [4.68, 6.19, 1.05], [9.41, 10.58, 9.2], [8.3, 0.6, 11.13], [2.6, 5.18, 4.13], [10.44, 3.89, 5.66], [3.72, 2.42, 10.15]]}}, "density": {"method": "The volume that VASP's r²SCAN+rVV10 gave after the learned potential's quench.", "known_error": "It was 4% from the measured density (root mean square) in 45 oxide glasses and dense films.", "g_per_cm3": 6.45}, "thermal_conductivity": {"method": "Calculated by the harmonic theory of Allen and Feldman, in r²SCAN+rVV10 without spin, by our plane-wave PAW DFT code. That relaxed the cell's atoms again at its volume, to 0.003 eV/Å, and found its force constants by perturbation theory, at 500 eV and Γ. They were interpolated to 4×4×4 wavevectors, with the long-ranged forces of the Born charges. A mode's diffusivity sums its couplings to the others by the heat flux, and we gave that sum's delta function a Gaussian's standard deviation of 0.99 meV, which is four spacings of the lower half of the modes. The modes have Bose–Einstein statistics, and the structure is frozen at every temperature. Anharmonicity, the long free paths of sound waves, any electrons' heat and a film's interfaces are left out.", "known_error": "It usually reads low, and it failed its check on films. For about 55 bulk oxide glasses at room temperature, it gave a median 0.8 of the measured value, and 0.65 to 1.1 for eight in ten. About a quarter of those were measured as diffusivities, which we multiplied by our own heat capacities. For 19 oxide and nitride films the median was 0.8 too, but that range was 0.5 to 1.6, and it predicted the changes between one laboratory's films no better than assuming none. In–Zn and In–Ga–Zn oxides read 0.45 to 0.75, and no oxide of Hf or Zr could be checked. Other temperatures are nearly unchecked, and the cold values can be much lower still, as Si₃N₄'s was at 100 K.", "at_300_k_w_per_m_k": 0.729, "along_x_y_and_z_at_300_k_w_per_m_k": [0.734, 0.691, 0.762], "by_temperature_w_per_m_k": {"100 K": 0.393, "150 K": 0.521, "200 K": 0.614, "250 K": 0.681, "300 K": 0.729, "400 K": 0.79, "500 K": 0.824, "600 K": 0.844}}, "dielectric_response": {"method": "Perturbation theory in r²SCAN+rVV10 by our DFT code, on a shifted 2×2×2 mesh, with the ions' part from the harmonic modes at Γ. One soft mode can dominate that part in a cell.", "known_error": "These weren't themselves checked against measurements. In 356 oxide cells both constants were a median 2% above those of a method in VASP, whose static constant erred by about 25% against measured oxides. That one was 1.6 to 1.8 times too high for five of nine films with much La or Zr, and only 0.4 to 0.6 of the four highest measured constants, those of Nb₂O₅, SrTa₂O₆, LaLuO₃ and a bismuth borate.", "electronic_dielectric_constant": 4.37, "static_dielectric_constant": 24.0, "mean_born_charges_e": {"Hf": 4.92, "La": 4.41, "Nb": 5.43, "O": -2.46}}, "run_times": ["r²SCAN+rVV10 relaxation, perturbation theory with a field and Allen–Feldman sums in our DFT code (99 atoms): 698 s on 16 vCPUs (AMD EPYC)."]}